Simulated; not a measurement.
{"formula": "Mg2Rh5AlB2", "space_group": "P4/mbm", "property": "pair of antisites", "of": {"defect": "Al and Mg on each other's sites", "charge": 0}, "method": {"name": "r²SCAN supercell, relaxed in a fixed cell", "program": "dft", "known_error": "It wasn't checked against measurement; in our tests larger cells changed it by up to 0.52 eV, and may change it by more where the two atoms aren't neighbours or leave their sites."}, "notes": ["Two nearby atoms of unlike elements, from among Al, B, Mg and Rh, were exchanged in a supercell of 80 atoms that repeats every 11.0 Å, and all atoms were relaxed in the fixed cell.", "An element's sites are numbered in the order in which the structure lists them."], "values": {"energy_to_exchange_two_nearby_atoms_eV": 1.23}, "structure": {"cell": {"a": 9.324, "c": 2.907}, "sites": [["Mg", "4g", 0.1762, 0.6762, 0], ["Rh", "2c", 0, 0.5, 0.5], ["Rh", "8j", 0.0708, 0.2149, 0.5], ["Al", "2a", 0, 0, 0], ["B", "4g", 0.3739, 0.8739, 0]], "relaxed_in": "r²SCAN", "starting_structure": "a calculated one from the Materials Cloud three-dimensional crystals database, as copied in the data set Massive Atomic Diversity"}, "ground_state": {"method": "r²SCAN", "program": "dft", "energy_above_hull_meV_per_atom": 0, "magnetic_order": "none"}, "notes_on_the_results": {"notes": ["The cheapest pair that stays exchanged is Al–Mg (3.44 Å), whose exchange takes 1.23 eV.", "The mean distance to the atoms that were nearest to each site goes from 2.56 to 2.60 Å with Mg on Al's site (8 Rh) and from 2.83 to 2.81 Å with Al on Mg's site (2 Mg, 10 Rh and 3 B, which end at 2.58 to 2.96 Å).", "A learned potential (PET-OMat) gave DFT its first guesses, and found no other low minimum by pushing the atoms around this pair, leaving aside any in which it goes back. Also relaxed: B–Mg (2.61 Å), 5.20 eV higher; B–Rh2 (4.49 Å), 6.42 eV higher. Part of that comparison is only on the relaxation's coarser k-points. B–Rh2 (2.14 Å), B–Rh1 (2.21 Å), B–Rh2 (4.63 Å) and B–Rh1 (4.67 Å) don't count, since on relaxing one of the two atoms goes back to its own site, or to another site of its element, or a like atom takes the site that it left. Further pairs were relaxed only with that potential, which puts Al–B (3.68 Å), Mg–Rh2 (2.79 Å), Mg–Rh1 (2.74 Å) and 6 more higher, though it can misrank them."]}, "run_times": {"this_property": ["The learned potential PET-OMat, relaxations of a supercell with an antisite pair, 2 runs (80 atoms): 42 s (11 defect positions) and 75 s (5 defect positions) on 16 vCPUs.", "r²SCAN relaxation in a fixed cell, 9 runs (80 atoms, 3×3×3 k-mesh): from 62 s (4 steps) to 5.5 min (17 steps) on 16 vCPUs (AMD EPYC), summing to 22 min.", "r²SCAN single point, 17 runs: from 18 s (20 atoms, 768 k-points) to 7.3 min (80 atoms, 192 k-points) on 16 vCPUs (AMD EPYC), summing to 44 min.", "r²SCAN single point (20 atoms, 108 k-points): 12 s on 4 vCPUs (AMD EPYC).", "Together these used 18 vCPU-hours.", "Its runs, timed or not, include those on the perfect crystal."]}}